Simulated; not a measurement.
{"series": "Exchange of hydroxide, oxide or water for HF, to give M(IV) with 1 × fluoride, at a net charge of +2", "what_changes": "the element M", "about": "These values are gathered from the members' own records, and the series may have further members that aren't given here. A pair of members is compared in the methods that have both. The methods disagree on it if two put it in opposite orders, each by more than any stated margin, and it's otherwise too close to tell if one is within that margin. Signs are counted likewise. A percentage is null where the mean size is within the margin. Agreement between methods doesn't show that they're right.", "quantities": [{"quantity": "log₁₀ K of exchange, with 12 outer waters", "methods_and_checks": ["Single points in def2-TZVPD and SMD water, with any CCSD(T) in a local approximation (DLPNO) and near its basis limit, on B3LYP-D4's structures and vibrations of the lowest forms that a learned potential proposed, at 25 °C. Any CCSD(T) has ωB97M-V's outer waters. All methods share their arrangements, which scatter by about 6 kJ/mol a solute, so small differences between members may be chance. We found too few measured constants of this sort to check it. As a rough guide, this is the check of our binding constants. Against 553 binding constants that were measured, or follow from measured constants, ωB97M-V's values with 12 outer waters were 2.5 powers of ten off on average (50% of their mean size), with a mean error of +1.8.", {"for": ["Ti"], "about": "The local approximation can err more for a metal's oxo ions than for other species. On seven such reactions it was within 0.04 eV of canonical CCSD(T) for four, and off by 1.0, 2.2 and 2.3 powers of ten for the rest, the last being for HMnO₄'s pKa with no outer waters, which it puts at −2.0 against the canonical −4.3 (about 50% off)."}], "members": [{"member": "Ti", "note": "[TiO(H₂O)₅]²⁺ + HF ⇌ [TiF(OH)(H₂O)₄]²⁺ + H₂O. Its record lists a doubt.", "ωB97M-V": 6.0, "PBE0-D3(BJ)": 5.8, "r²SCAN-D4": 6.7}, {"member": "Zr", "note": "[Zr(OH)₂(H₂O)₆]²⁺ + HF ⇌ [ZrF(OH)(H₂O)₆]²⁺ + H₂O.", "ωB97M-V": 7.0, "PBE0-D3(BJ)": 6.9, "r²SCAN-D4": 6.3, "CCSD(T)": 6.7}, {"member": "Ru", "note": "[RuO(H₂O)₅]²⁺ + HF ⇌ [RuF(OH)(H₂O)₄]²⁺ + H₂O.", "ωB97M-V": -1.2, "PBE0-D3(BJ)": -1.3, "r²SCAN-D4": 0.1}, {"member": "Hf", "note": "[Hf(OH)₂(H₂O)₆]²⁺ + HF ⇌ [HfF(OH)(H₂O)₅]²⁺ + 2 H₂O.", "ωB97M-V": 9.6, "PBE0-D3(BJ)": 11.2, "r²SCAN-D4": 8.7, "CCSD(T)": 10.5}]}, {"quantity": "log₁₀ K of exchange, with no outer waters", "methods_and_checks": ["Single points in def2-TZVPD and SMD water, with any CCSD(T) in a local approximation (DLPNO) and near its basis limit, on B3LYP-D4's structures and vibrations of the lowest forms that a learned potential proposed, at 25 °C. Each species' form was chosen by ωB97M-V, allowing for outer waters, and so needn't be its lowest without them, or in another method. We found too few measured constants of this sort to check it. As a rough guide, this is the check of our binding constants. Against 553 binding constants that were measured, or follow from measured constants, ωB97M-V's values with no outer waters were 9.3 powers of ten off on average (185% of their mean size), with a mean error of +9.3.", {"for": ["Ti"], "about": "The local approximation can err more for a metal's oxo ions than for other species. On seven such reactions it was within 0.04 eV of canonical CCSD(T) for four, and off by 1.0, 2.2 and 2.3 powers of ten for the rest, the last being for HMnO₄'s pKa with no outer waters, which it puts at −2.0 against the canonical −4.3 (about 50% off)."}], "members": [{"member": "Ti", "note": "[TiO(H₂O)₅]²⁺ + HF ⇌ [TiF(OH)(H₂O)₄]²⁺ + H₂O. Its record lists a doubt.", "ωB97M-V": 3.7, "PBE0-D3(BJ)": 4.3, "r²SCAN-D4": 6.2, "LC-ωPBE-D3(BJ)": 3.3}, {"member": "Zr", "note": "[Zr(OH)₂(H₂O)₆]²⁺ + HF ⇌ [ZrF(OH)(H₂O)₆]²⁺ + H₂O.", "ωB97M-V": 10.2, "PBE0-D3(BJ)": 9.9, "r²SCAN-D4": 10.5, "LC-ωPBE-D3(BJ)": 10.8, "CCSD(T)": 10.0}, {"member": "Ru", "note": "[RuO(H₂O)₅]²⁺ + HF ⇌ [RuF(OH)(H₂O)₄]²⁺ + H₂O.", "ωB97M-V": -2.4, "PBE0-D3(BJ)": -1.7, "r²SCAN-D4": 0.7, "LC-ωPBE-D3(BJ)": -0.9}, {"member": "Hf", "note": "[Hf(OH)₂(H₂O)₆]²⁺ + HF ⇌ [HfF(OH)(H₂O)₅]²⁺ + 2 H₂O.", "ωB97M-V": 12.1, "PBE0-D3(BJ)": 13.1, "r²SCAN-D4": 12.4, "LC-ωPBE-D3(BJ)": 13.7, "CCSD(T)": 13.0}]}, {"quantity": "the product's shortest bond from the centre to that ligand, in Å", "methods_and_checks": ["B3LYP-D4 in C-PCM water, with no outer waters. Each species' form was chosen by ωB97M-V, allowing for outer waters, and so needn't be its lowest without them, or in another method."], "members": [{"member": "Ti", "note": "In [TiF(OH)(H₂O)₄]²⁺.", "B3LYP-D4": 1.78}, {"member": "Zr", "note": "In [ZrF(OH)(H₂O)₆]²⁺.", "B3LYP-D4": 1.977}, {"member": "Ru", "note": "In [RuF(OH)(H₂O)₄]²⁺.", "B3LYP-D4": 1.903}, {"member": "Hf", "note": "In [HfF(OH)(H₂O)₅]²⁺.", "B3LYP-D4": 1.983}]}]}